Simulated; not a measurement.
{"formula": "Mg5Zn3", "space_group": "C2/m", "property": "plasma frequency and Fermi velocity", "method": {"name": "r²SCAN", "program": "The DFT code and BoltzTraP2 26.3.1", "known_error": "In our tests on 28 metals, its plasma frequencies missed the measured ones by 13% in the median and were mostly too high, most of all in the magnets Fe and FeSn, at 1.7 and 2.6 times the measured."}, "notes": ["BoltzTraP2 interpolated the bands from 12688 irreducible k-points. The sums over the Fermi surface are at 300 K, without spin–orbit coupling. The plasma frequency is Drude's, unscreened. All electrons are taken to have one mean free path λ, which isn't calculated. Correlations that make electrons heavier are left out."], "caution": "The crystal's structure or ground state is in some doubt; see the notes after the results.", "structure": {"cell": {"a": 5.352, "b": 15.025, "c": 7.967, "beta": 108.67}, "sites": [["Mg", "4i", 0.25, 0, 0.4996], ["Mg", "8j", 0.1043, 0.3203, 0.7017], ["Mg", "8j", 0.1778, 0.1008, 0.8588], ["Zn", "4g", 0, 0.2505, 0], ["Zn", "4h", 0, 0.1639, 0.5], ["Zn", "4i", 0.3442, 0, 0.1724]], "relaxed_in": "r²SCAN", "starting_structure": "a calculated one from the Alexandria database"}, "values": {"plasma_frequency_eV": 6.28, "rms_fermi_velocity_1e5_m_per_s": 9.11, "resistivity_times_mean_free_path_1e-16_ohm_m2": 12.0, "lowest_plasma_frequency_eV": 5.97, "highest_plasma_frequency_eV": 6.79, "resistivity_times_mean_free_path_along_best_axis_1e-16_ohm_m2": 10.6, "resistivity_times_mean_free_path_along_worst_axis_1e-16_ohm_m2": 13.0}, "ground_state": {"method": "r²SCAN", "program": "dft", "energy_above_hull_meV_per_atom": 45, "magnetic_order": "none"}, "notes_on_the_results": {"notes": ["The plasma frequency is 6.79 eV along a, 6.04 normal to the ab plane and 5.97 along b, with a root mean square of 6.28. On their own k-mesh, these sums have 0.34 states per eV and atom at the Fermi level.", "The resistivity times λ is 10.6 × 10⁻¹⁶ Ω m² along a, 12.8 normal to the ab plane and 13.0 along b, with a harmonic mean of 12.0.", "The remaining notes are on the crystal's structure and ground state.", "Another structure of this formula, one built by analogy with a form of Mg₅Hg₃, in space group P6_3/mcm, lies 13 meV per atom below the crystal."]}, "run_times": {"this_property": ["r²SCAN single point with band energies, 19 runs (16 atoms, 192 k-points): from 14 s (bands at 320 k-points) to 2.9 min (bands at 1,543 k-points) on 16 vCPUs, summing to 22 min.", "BoltzTraP2, band interpolation and Boltzmann transport, 4 runs (16 atoms): from 8 s (8 bands, 92 irreducible k-points) to 17 s (9 bands, 1,525 irreducible k-points) on 4 vCPUs (AMD EPYC), summing to 46 s.", "BoltzTraP2, band interpolation and Boltzmann transport, 2 runs (16 atoms, 9 bands): 57 s (4,628 irreducible k-points) and 8.3 min (12,688 irreducible k-points) on 32 vCPUs (Intel Xeon).", "Together these used 11 vCPU-hours."]}}